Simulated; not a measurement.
{"formula": "PrCr2Al20", "space_group": "Fd-3m", "property": "magnetic moments under pressure", "method": {"name": "r²SCAN, from cells of slightly less and more volume with the shape and atoms relaxed, at 0 K", "program": "our DFT code", "known_error": "In our tests of r²SCAN on three strongly magnetic metals, the net moment's fall with pressure was within 12% of the measured one in two of them, but three times too small in YFe₂, and in 29 crystals whose d ln m/d ln V was 1 or more, another meta-GGA found no magnetic order in half, and typically differed by a factor of two in the rest; none of those tests used our PAW files with 4f in the core."}, "notes": ["The remaining notes are on the crystal's structure and ground state.", "Pr is calculated as trivalent, with its 4f electrons held in the core, so their moment and levels are left out. Its PAW file is pslibrary's, regenerated with an added f projector that was set by agreement with VASP.", "r²SCAN puts the magnetic metals Cr, Fe and Co too low in energy beside many of their compounds, so one that has been made can seem unstable, most of all where that element is among its competing phases.", "r²SCAN can give a metal moments that are too large, or that the real one lacks, and can choose the wrong order."], "structure": {"origin_choice": 2, "cell": {"a": 14.418}, "sites": [["Pr", "8a", 0.125, 0.125, 0.125], ["Cr", "16d", 0.5, 0.5, 0.5], ["Al", "16c", 0, 0, 0], ["Al", "48f", 0.489, 0.125, 0.125], ["Al", "96g", 0.0579, 0.0579, 0.3276]], "relaxed_in": "r²SCAN", "starting_structure": "a measured one from the Crystallography Open Database"}, "values": {"log_moment_slope_with_log_volume": 3.01, "hydrostatic_bulk_modulus_GPa": 91.4}, "ground_state": {"method": "r²SCAN", "program": "our DFT code", "energy_above_hull_meV_per_atom": 13, "magnetic_order_without_4f_moments": "ferromagnetic"}, "notes_on_the_results": {"notes": ["With 2% less and more volume (steps of 0.02 in ln V), and the shape and atoms relaxed, in the same magnetic order, the pressure changes by +1.92 and −1.74 GPa, which is a bulk modulus of 91.4 GPa.", "The integral of the spin density's size, which is 0.23 μB per atom, changes by −5.89% when squeezed and by +6.13% when stretched, so d ln m/d ln V is 3.01. The net moment changes by −0.143 and +0.167 μB per formula unit."]}, "run_times": {"this_property": ["Our DFT code, r²SCAN relaxation in a fixed cell, 3 runs (46 atoms, 5×5×5 k-mesh, spin-polarised, 3 steps): 46 to 52 s each on 16 vCPUs (AMD EPYC), summing to 2.4 min."]}}